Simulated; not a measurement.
{"formula": "BiPd2O4", "space_group": "P-1", "property": "plasma frequency and Fermi velocity", "method": {"name": "r²SCAN", "program": "The DFT code and BoltzTraP2 26.3.1", "known_error": "In our tests on 28 metals, its plasma frequencies missed the measured ones by 13% in the median and were mostly too high, most of all in the magnets Fe and FeSn, at 1.7 and 2.6 times the measured."}, "notes": ["BoltzTraP2 interpolated the bands from 1682 irreducible k-points. The sums over the Fermi surface are at 300 K, without spin–orbit coupling. The plasma frequency is Drude's, unscreened. All electrons are taken to have one mean free path λ, which isn't calculated. Correlations that make electrons heavier are left out."], "caution": "Some of these results are doubtful; see the notes after them.", "values": {"plasma_frequency_eV": 1.17, "rms_fermi_velocity_1e5_m_per_s": 1.57, "resistivity_times_mean_free_path_1e-16_ohm_m2": 61.8, "lowest_plasma_frequency_eV": 0.48, "highest_plasma_frequency_eV": 1.65, "resistivity_times_mean_free_path_along_best_axis_1e-16_ohm_m2": 32.8, "resistivity_times_mean_free_path_along_worst_axis_1e-16_ohm_m2": 289}, "structure": {"cell": {"a": 5.735, "b": 6.07, "c": 6.44, "alpha": 114.6, "beta": 95.96, "gamma": 111.5}, "sites": [["Bi", "2i", 0.3594, 0.7409, 0.6488], ["Pd", "1a", 0, 0, 0], ["Pd", "1b", 0, 0, 0.5], ["Pd", "1c", 0, 0.5, 0], ["Pd", "1e", 0.5, 0.5, 0], ["O", "2i", 0.0172, 0.3676, 0.2445], ["O", "2i", 0.141, 0.8962, 0.2273], ["O", "2i", 0.3355, 0.3615, 0.6462], ["O", "2i", 0.3746, 0.1456, 0.9916]], "relaxed_in": "r²SCAN", "starting_structure": "a calculated one from the Materials Project"}, "ground_state": {"method": "r²SCAN", "program": "dft", "energy_above_hull_meV_per_atom": 0, "magnetic_order": "none"}, "notes_on_the_results": {"notes": ["The plasma frequency is 1.65 eV at 6° from a, 1.07 at 25° from the normal to the ab plane and 0.48 at 33° from b, with a root mean square of 1.17.", "The resistivity times λ is 32.8 × 10⁻¹⁶ Ω m² at 6° from a, 68.7 at 24° from the normal to the ab plane and 289 at 32° from b, with a harmonic mean of 61.8.", "In this method it has few carriers, whose number rests on a slight overlap of the bands, so these figures are only rough."]}, "run_times": {"this_property": ["r²SCAN single point with band energies, 7 runs (14 atoms, 252 k-points): from 18 s (bands at 560 k-points) to 41 s (bands at 604 k-points) on 16 vCPUs (AMD EPYC), summing to 3.0 min.", "BoltzTraP2, band interpolation and Boltzmann transport, 3 runs (14 atoms, 3 bands): from 3 s (221 irreducible k-points) to 13 s (1,682 irreducible k-points) on 4 vCPUs (AMD EPYC), summing to 19 s.", "Together these used 50 vCPU-minutes."]}}